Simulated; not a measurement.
{"formula": "NbIr", "space_group": "P4/mmm", "property": "relaxed structure and ground state", "method": {"name": "optB88-vdW", "program": "VASP 6.6.1", "in_general": "The crystal is relaxed with density functional theory in VASP, a plane-wave PAW code, using optB88-vdW, a nonlocal van der Waals functional, with spin. DFT starts from a learned potential's guess (PET-MAD or PET-OMat) where that lies near the starting structure, and from the starting structure too where the guess goes far. A few collinear magnetic orders are tried wherever a moment survives, and the relaxation keeps the starting symmetry unless such an order lowers it. All this is at 0 K, for perfectly ordered crystals, without zero-point energy, spin–orbit coupling or a Hubbard U. VASP gives the energies, forces and stresses, and our own optimiser moves the atoms and the cell, with the stress corrected for the finite cutoff."}, "values": {"volume_Å3_per_atom": 16.08, "density_g_per_cm3": 14.72, "formation_energy_eV_per_atom": -0.563, "band_gap_eV": 0.0, "magnetic_order": "none"}, "structure": {"cell": {"a": 2.874, "c": 3.894}, "sites": [["Nb", "1a", 0, 0, 0], ["Ir", "1d", 0.5, 0.5, 0.5]], "relaxed_in": "optB88-vdW", "starting_structure": "a measured one from the Crystallography Open Database", "before_relaxation": {"space_group": "P4/mmm", "cell": {"a": 2.848, "c": 3.863}, "sites": [["Nb", "1a", 0, 0, 0], ["Ir", "1d", 0.5, 0.5, 0.5]]}}, "measured": ["Measured at an unlisted temperature: a = 2.848 Å and c = 3.863 Å (Giessen and Grant, Acta Crystallographica, 1964; COD 2310164). The relaxed volume is 2.6% larger."], "notes_on_the_results": {"notes": ["Relaxed NbIr: space group P4/mmm, 2 atoms in the primitive cell, 16.08 Å³ per atom, 14.72 g/cm³", "Neighbours: Nb has 8 Ir at 2.81 Å and 4 Nb at 2.87 Å [cuboctahedron]. Ir has 8 Nb at 2.81 Å and 4 Ir at 2.87 Å [cuboctahedron].", "Formation energy: −0.563 eV per atom, from bcc Nb (space group Im-3m) and fcc Ir (space group Fm-3m).", "Magnetism: no moments. No lower state came from starting with parallel or opposed spins.", "Band gap (optB88-vdW): none, so it is a metal. The density of states at the Fermi level, averaged over about 0.1 eV, is 0.82 per eV per atom."]}, "run_times": {"this_calculation": ["VASP, optB88-vdW single point, 10 runs (light settings): from 12 s (2 atoms, 1,176 k-points) to 80 s (4 atoms, 600 k-points, spin-polarised) on 16 vCPUs, summing to 6.9 min.", "The learned potential PET-OMat, finite-difference Hessian to precondition DFT's relaxation, 2 runs (2 atoms): 11 s each on 4 vCPUs (Intel Xeon).", "VASP, optB88-vdW relaxation, 2 runs (2 atoms): 76 s (1,372 k-points, 4 steps) and 89 s (3,380 k-points, 3 steps) on 16 vCPUs (AMD EPYC).", "VASP, optB88-vdW single point with band energies (2 atoms, 1,372 k-points, bands at 298 k-points): 43 s on 16 vCPUs (Intel Xeon).", "Together these used 2.8 vCPU-hours."]}}